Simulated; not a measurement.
{"formula": "Zr", "space_group": "Ibam", "property": "plasma frequency and Fermi velocity", "method": {"name": "r²SCAN", "program": "The DFT code and BoltzTraP2 26.3.1", "known_error": "In our tests on 28 metals, its plasma frequencies missed the measured ones by 13% in the median and were mostly too high, most of all in the magnets Fe and FeSn, at 1.7 and 2.6 times the measured."}, "notes": ["BoltzTraP2 interpolated the bands from 1719 irreducible k-points. The sums over the Fermi surface are at 300 K, without spin–orbit coupling. The plasma frequency is Drude's, unscreened. All electrons are taken to have one mean free path λ, which isn't calculated. Correlations that make electrons heavier are left out."], "caution": "The crystal's structure or ground state is in some doubt; see the notes after the results.", "structure": {"cell": {"a": 5.459, "b": 8.304, "c": 6.211}, "sites": [["Zr", "4a", 0, 0, 0.25], ["Zr", "8j", 0.0813, 0.3226, 0]], "relaxed_in": "r²SCAN", "starting_structure": "a calculated one from the Materials Project"}, "values": {"plasma_frequency_eV": 3.09, "rms_fermi_velocity_1e5_m_per_s": 2.84, "resistivity_times_mean_free_path_1e-16_ohm_m2": 15.5, "lowest_plasma_frequency_eV": 2.6, "highest_plasma_frequency_eV": 3.45, "resistivity_times_mean_free_path_along_best_axis_1e-16_ohm_m2": 13.2, "resistivity_times_mean_free_path_along_worst_axis_1e-16_ohm_m2": 21.8}, "ground_state": {"method": "r²SCAN", "program": "dft", "energy_above_hull_meV_per_atom": 20, "magnetic_order": "none"}, "notes_on_the_results": {"notes": ["The plasma frequency is 3.45 eV along b, 3.17 along c and 2.60 along a, with a root mean square of 3.09. On their own k-mesh, these sums have 1.06 states per eV and atom at the Fermi level.", "The resistivity times λ is 13.2 × 10⁻¹⁶ Ω m² along b, 14.0 along c and 21.8 along a, with a harmonic mean of 15.5.", "The remaining notes are on the crystal's structure and ground state.", "Started from a learned potential's guess instead, DFT relaxes the crystal into another form, with space group P6/mmm and 23.13 Å³ per atom, which is 20 meV per atom lower, and which the energy above the hull doesn't count.", "Another structure of this formula, a measured one (COD 9008523) in space group P6_3/mmc, lies 7 meV per atom below the crystal."]}, "run_times": {"this_property": ["r²SCAN single point with band energies (6 atoms, 7×7×7 k-mesh, bands at 102 k-points): 16 s on 4 vCPUs (AMD EPYC).", "r²SCAN single point with band energies, 6 runs (6 atoms, 7×7×7 k-mesh): from 8 s (bands at 244 k-points) to 25 s (bands at 1,719 k-points) on 16 vCPUs (AMD EPYC), summing to 79 s.", "BoltzTraP2, band interpolation and Boltzmann transport, 4 runs (6 atoms, 7 bands): from 3 s (102 irreducible k-points) to 14 s (1,719 irreducible k-points) on 4 vCPUs (Intel Xeon), summing to 26 s.", "Together these used 24 vCPU-minutes."]}}